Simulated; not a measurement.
{"formula": "FrZnF3", "space_group": "Pm-3m", "property": "band gap", "method": {"name": "HSE06, without phonons or spin–orbit coupling, but for the values that name the coupling", "program": "dft"}, "notes": ["The change that spin–orbit coupling makes to the gap is from HSE06 made self-consistent with it.", "The remaining notes are on the crystal's structure and ground state.", "Nearly all the compounds of Fr from which the hull is built are copies of like elements' compounds, so a missing competing phase is likelier than usual."], "structure": {"cell": {"a": 4.276}, "sites": [["Fr", "1a", 0, 0, 0], ["Zn", "1b", 0.5, 0.5, 0.5], ["F", "3c", 0, 0.5, 0.5]], "relaxed_in": "r²SCAN", "starting_structure": "a guess, made by putting other elements into another crystal's structure, with its cell estimated from like compounds, by learned potentials and a fit to DFT's volumes"}, "values": {"band_gap_eV": 5.5, "gap_type": "indirect", "valence_top_at": "R", "conduction_bottom_at": "Γ", "least_direct_gap_eV": 5.7, "least_direct_gap_at": "Γ", "band_gap_with_spin_orbit_eV": 4.72, "least_direct_gap_with_spin_orbit_eV": 4.84}, "ground_state": {"method": "r²SCAN", "program": "dft", "energy_above_hull_meV_per_atom": 80, "band_gap_eV": 4.25, "band_gap_with_spin_orbit_eV": 3.61, "magnetic_order": "none"}, "notes_on_the_results": {"on_the_method": {"known_error": "In our tests on ten ionic halides to which it gave 4 to 6 eV, HSE06 was 1.1 to 2.6 eV narrower than the measured band gap."}}, "run_times": {"this_property": ["HSE06 single point with band energies (5 atoms, 54 k-points, bands at 1 k-point): 7 s on 16 vCPUs (Intel Xeon).", "HSE06 single point (5 atoms, 54 k-points): 4 s on 16 vCPUs (Intel Xeon).", "HSE06+SOC single point (5 atoms, 54 k-points): 59 s on 16 vCPUs (Intel Xeon).", "Together these used 19 vCPU-minutes."]}}